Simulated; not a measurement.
{"formula": "SrCuSeF", "space_group": "P4/nmm", "property": "lattice thermal conductivity", "of": {"temperature_K": 600}, "method": {"name": "the phonons' Boltzmann equation with three-phonon, four-phonon and isotope scattering, and wave-like tunnelling between branches, on forces from r²SCAN", "program": "The DFT code, phono3py 4.13 and FourPhonon 1.3, with our own scripts for the force constants", "known_error": "In our tests near 300 K, some in PBEsol, crystals that were too anharmonic for this method or had imaginary modes came out at 0.3 to 4 times the measured value."}, "notes": ["The crystal is taken as perfectly ordered, and any mixing of its elements on one kind of site, as in a solid solution, would usually lower the conductivity, and greatly if their masses differ widely.", "Wavevectors q are in the reciprocal axes of the conventional cell.", "The remaining notes are on the crystal's structure and ground state.", "r²SCAN puts Cu's and Ag's filled d levels too high, so such a compound's gap is typically 0.6 to 1.1 eV too narrow, and can close."], "caution": "Some of these results are doubtful; see the notes after them.", "structure": {"origin_choice": 2, "cell": {"a": 4.05, "c": 8.846}, "sites": [["Sr", "2c", 0.25, 0.25, 0.3392], ["Cu", "2a", 0.75, 0.25, 0], ["Se", "2c", 0.25, 0.25, 0.8318], ["F", "2b", 0.75, 0.25, 0.5]], "relaxed_in": "r²SCAN", "starting_structure": "a calculated one from the Materials Project"}, "values": {"conductivity_W_per_m_K": null}, "ground_state": {"method": "r²SCAN", "program": "dft", "energy_above_hull_meV_per_atom": 0, "magnetic_order": "none"}, "notes_on_the_results": {"notes": ["The conductivity isn't settled, since in displacements as large as thermal motion's at 600 K the cubic forces are 34.6% of the harmonic ones, and we trust force constants of the lattice at rest only up to 30%. The fitted force constants give no imaginary phonon.", "Its phonons' widths are on average 40.9% of their frequencies, counting none as over 100%, where we trust this perturbation theory only up to 8%. Without four-phonon scattering, whose calculated rates are unsure once they are so high, the mean width would be 20.3%. The solution itself came to 0.50 W/(m K), as a mean over directions. That and the figures below may be far off, and count as no values. In our tests, crystals that were too anharmonic mostly came out at 0.4 to 0.9 times their measured conductivities, but CuI at 4 times. The force constants were fitted to the forces in 90 randomly displaced supercells, with Born charges found by perturbation theory with r²SCAN.", "By direction, the solution came to 0.62 W/(m K) in the plane of a and b, and 0.27 along c.", "The heat capacity is 2.25 MJ/(m³ K). In displacements as large as classical thermal motion's, the cubic forces are 35% of the harmonic ones. The strongest bonds set that figure, which says little of a loosely held atom. Over all the modes, most of which carry little heat, the phonons' widths are on average 40.9% of their frequencies, and would be 20.3% without four-phonon scattering. Four-phonon collisions make 35% of the scattering of those that carry the heat.", "Half of the heat is carried by phonons below 235 cm⁻¹, and nine tenths below 317, in a spectrum that reaches 380. Half is carried by free paths of over 0.72 nm, in modes that hold 8.6% of the heat capacity. Half is carried by phonons that are faster than 1.7 km/s, and half by those that live longer than 0.41 ps. These medians follow whichever modes still carry the heat, so more scattering can raise them. Those figures are of the mean over directions. In the worst one, half of the heat is carried by modes that hold 0.29% of the heat capacity, and the carriers' velocities have a median component that way of 1.6 km/s, and their lifetimes a median of 0.46 ps. In the best, those are 6.3%, 1.3 km/s and 0.41 ps.", "By frequency, 60% of the heat is carried below 250 cm⁻¹, and from there, in steps of 50 cm⁻¹, the shares are 23 and 15%, with 1% above 350. By branch, counted from the lowest at each wavevector, the first 6 carry 2, 2, 2, 1, 0 and 1%, and the other 18 together 93%.", "These are the 8 modes with the largest shares of the heat on this mesh of 1,183 wavevectors, each with its number of equivalent wavevectors, its frequency, speed and lifetime, and their joint share: branch 24 at q = (1/13, 0, 1/7), ×8, 332 cm⁻¹, 8.9 km/s, 0.46 ps, 2.6%; branch 24 at q = (1/13, 1/13, 2/7), ×8, 337 cm⁻¹, 5.8 km/s, 0.41 ps, 1.0%; branch 24 at q = (1/13, 1/13, 1/7), ×8, 319 cm⁻¹, 5.3 km/s, 0.49 ps, 1.0%; branch 24 at q = (1/13, 0, 2/7), ×8, 352 cm⁻¹, 6.3 km/s, 0.24 ps, 0.7%; branch 21 at q = (1/13, 0, 1/7), ×8, 254 cm⁻¹, 4.7 km/s, 0.41 ps, 0.7%; branch 21 at q = (5/13, 3/13, 2/7), ×16, 247 cm⁻¹, 2.6 km/s, 0.63 ps, 0.6%; branch 21 at q = (5/13, 3/13, 1/7), ×16, 247 cm⁻¹, 2.6 km/s, 0.58 ps, 0.6%; branch 24 at q = (1/13, 1/13, 3/7), ×8, 344 cm⁻¹, 5.3 km/s, 0.29 ps, 0.6%. The modes nearest Γ also stand for the longer waves that the mesh misses, so their shares, and those of the lowest frequencies, depend on the mesh. The four-phonon rates are sampled at random, so the lifetime and share of a mode that is scattered mostly that way can be far off.", "It would be 74% higher without four-phonon scattering, the same with one isotope of each element, and 1% lower by relaxation times, which treat every collision as resisting the flow. The rise without four-phonon scattering is more than those collisions' share suggests, partly since it rests on modes with little other scattering, which are sampled coarsely. Tunnelling between modes gives 43% of it, or 0.22 W/(m K), which is left out of the shares of the heat above. In grains of 100 nm, whose walls scatter every phonon, it is 0.50 W/(m K), or 100% as much. Of the heat in those grains, tunnelling aside, half is carried below 235 cm⁻¹ and nine tenths below 317, and the lowest three branches carry 5%. With the bulk crystal's tunnelling, the conductivity within such a grain is 0.61 W/(m K) along a, 0.61 along b and 0.27 along c. Tunnelling isn't calculated again for the mean values without four-phonon scattering, with one isotope of each element and in grains, but is held at 0.22 W/(m K).", "By the fitted force constants, the lowest optical mode at Γ is 40 cm⁻¹, moving the atoms mostly perpendicular to c, with 69% of its kinetic energy on Cu and 28% on Se; and the lowest mode of the waves that double the cell, at Z, is 28 cm⁻¹, moving the atoms mostly perpendicular to c, with 46% of its kinetic energy on Cu, 28% on Se and 22% on Sr. Under 40 cm⁻¹ the fit can be off by tens of cm⁻¹, and can hide a weak instability.", "At 600 K its phonons are strongly damped. Heat then also shifts their frequencies, which is left out, and can change the value by a third or more.", "A separate calculation of its harmonic spectrum, by frozen waves, found no imaginary mode at its own wavevectors."]}, "run_times": {"this_property": ["Drawing of randomly displaced supercells: 1 s on 4 vCPUs (AMD EPYC).", "r²SCAN single point, 82 runs: from 17 s (24 atoms, 12 k-points) to 40 s (40 atoms, 8 k-points) on 4 vCPUs (AMD EPYC), summing to 41 min.", "r²SCAN single point, 12 runs: from 14 s (40 atoms, 12 k-points) to 29 s (40 atoms, 3×3×3 k-mesh) on 16 vCPUs (AMD EPYC), summing to 3.5 min.", "r²SCAN DFPT permittivity and Born charges with their ground state (8 atoms, 100 k-points, further k-points of its own for the field's response): 79 s on 4 vCPUs (AMD EPYC).", "phono3py and FourPhonon, phonon Boltzmann transport with three-phonon scattering and randomly sampled four-phonon processes, after a fit of force constants to given forces (8 atoms, 1,183 three-phonon q-points): 3.2 min on 16 vCPUs (AMD EPYC).", "Together these used 4.6 vCPU-hours."]}}